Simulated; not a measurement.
{"formula": "Mn2CrSbO6", "space_group": "P2_1/c", "property": "magnetic ground state among collinear orders", "method": {"name": "r²SCAN+U (U = 1.7 eV on Mn and 1 eV on Cr)", "program": "dft", "known_error": "On oxides and halides with a U in our tests, it told rightly whether a magnet has a net moment or is an antiferromagnet in 158 of 184, missed measured ordered moments by 0.3 μB on average, and gave an order to 10 of 11 that really have none."}, "notes": ["The moments are spins alone, and a site's is that within a sphere whose radius is about 0.4 of its atom's shortest bond.", "A label such as O1 counts that element's sites, in the structure's order.", "The values with spin–orbit coupling rest on a further run, with no atom moved and the spins started along c. All the others leave it out.", "In our tests on oxides, the gap in r²SCAN with a U missed measured ones by 0.5 eV on average, and was about as often too wide as too narrow."], "caution": "Some of these results are doubtful; see the notes after them.", "values": {"magnetic_order": "antiferromagnetic", "kind_of_order_is_decided_in_this_method": true, "net_moment_μB_per_formula_unit": 0.0, "site_moments_μB": {"Mn": [4.21, -4.21], "Cr": [2.43, -2.43], "O1": [0.04, -0.04]}, "with_spin_orbit": {"sizes_of_spin_moments_μB": {"Mn": 4.21, "Cr": 2.43}}, "without_it_on_the_same_k_points": {"sizes_of_spin_moments_μB": {"Mn": 4.21, "Cr": 2.43}}, "list_of_orders": [{"order": "the ground state's order (spins opposed in all of the Cr–Mn pairs at 3.07 Å, all at 3.19 Å and none at 3.31 Å)", "energy_meV_per_magnetic_atom": -19.1}, {"order": "spins opposed in all of the Cr–Mn pairs at 3.07 Å, none at 3.19 Å and none at 3.31 Å", "energy_meV_per_magnetic_atom": -16.5}, {"order": "spins opposed in half of the Cr–Mn pairs at 3.07 Å, half at 3.19 Å and half at 3.31 Å", "energy_meV_per_magnetic_atom": -16.4}, {"order": "spins opposed in 3/4 of the Cr–Mn pairs at 3.07 Å, 3/4 at 3.19 Å and 3/4 at 3.31 Å", "energy_meV_per_magnetic_atom": -15.1}, {"order": "Cr opposed to Mn (spins opposed in all of the Cr–Mn pairs at 3.07 Å, all at 3.19 Å and all at 3.31 Å)", "energy_meV_per_magnetic_atom": -12.7}, {"order": "parallel spins", "energy_meV_per_magnetic_atom": 0}]}, "structure": {"cell": {"a": 5.225, "b": 5.375, "c": 9.17, "beta": 124.25}, "sites": [["Mn", "4e", 0.2335, 0.0517, 0.7471], ["Cr", "2a", 0, 0, 0], ["Sb", "2d", 0.5, 0, 0.5], ["O", "4e", 0.1291, 0.1915, 0.4395], ["O", "4e", 0.2472, 0.6939, 0.4345], ["O", "4e", 0.3714, 0.0543, 0.2512]], "relaxed_in": "r²SCAN+U (U = 1.7 eV on Mn and 1 eV on Cr)", "starting_structure": "a measured one from the Crystallography Open Database"}, "ground_state": {"method": "r²SCAN+U", "program": "dft", "energy_above_hull_meV_per_atom": 31}, "notes_on_the_results": {"notes": ["By their coarse meshes of k-points, the list's energies can be several meV off.", "Spins are opposed in all of the Cr–Mn pairs at 3.05 Å and in all at 3.18 Å. The spins form alternating (100) layers, 1.0 to 2.3 Å apart. The pairs that O bridges at over 140° are Mn–O–Mn at 5.06 Å (154°), all parallel.", "This is the lowest state found from 19 collinear starts. The list's distances and energies, per Mn or Cr atom, are from rougher runs with fewer k-points, on the structure relaxed from parallel spins. With the two compared states relaxed and with the full k-points, this state lies 19.9 meV per Mn or Cr atom below parallel spins. The list leaves out further states, from −14.2 up."]}}